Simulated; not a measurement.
{"formula": "Ga2Te5", "space_group": "I4/m", "property": "point defect", "of": {"defect": "F on Te's site", "site": ["Te", "8h", 0.1855, 0.3303, 0]}, "method": {"name": "r²SCAN+rVV10 supercell at one k-point, searched from several starting structures in PBEsol, corrected for its size, and set against HSE06's band edges", "program": "VASP 6.6.1, with our DFT code for the band edges and the permittivity, and pydefect 0.10.1 for the correction", "known_error": "Twenty donors' levels were 0.15 eV from measured ones on average, but the seven deeper than 0.1 eV were 0.4 off and the worst 1.4; formation energies were 0.5 eV off for Schottky and Frenkel pairs, nearly all in halides, and a like calculation of neutral oxygen vacancies was 0.8 eV off."}, "notes": ["F₂ is taken as no richer than at 1000 K and 1 bar, and all else is at 0 K.", "Only the nearest neighbours are listed, so longer bonds may be left out.", "The remaining notes are on the crystal's structure and ground state.", "Without spin–orbit coupling, a narrow gap in r²SCAN+rVV10 of a compound of Sb, Te, Hg or Tl can be too wide as well as too narrow."], "caution": "Some of these results are doubtful; see the notes after them.", "structure": {"cell": {"a": 8.004, "c": 6.862}, "sites": [["Ga", "4d", 0, 0.5, 0.25], ["Te", "2a", 0, 0, 0], ["Te", "8h", 0.1855, 0.3303, 0]], "relaxed_in": "r²SCAN+rVV10", "starting_structure": "a calculated one from the Materials Project"}, "values": {"host_band_gap_eV": 1.51, "stable_charges": [1, -1], "further_charges_may_be_stable": true, "transition_levels": [{"charges": "+1/-1", "above_valence_band_eV": 1.01, "below_conduction_band_eV": 0.5}], "formation_energy_with_fermi_level_at_valence_band_top_eV": {"+1": 0.77, "-1": 2.79}, "formation_energy_with_fermi_level_in_mid_gap_eV": 1.52, "growth_for_these_energies": {"favours_the_defect": "most", "chemical_potentials_from_elements_at_0_K_eV": {"F": -3.63, "Te": -0.05}, "in_equilibrium_with": ["solid Ga₂Te₃ from the Materials Project", "solid GaF₃ from the Materials Project"]}}, "ground_state": {"method": "r²SCAN+rVV10", "program": "our DFT code", "energy_above_hull_meV_per_atom": 0, "magnetic_order": "none"}, "notes_on_the_results": {"notes": ["Charges from +1 to −1 were calculated, in a supercell of 56 atoms whose images lie 13.2 Å apart. There, at one mean-value k-point, away from Γ, VASP relaxed ten defect structures with PBEsol, and then, with r²SCAN+rVV10, the best at each charge that the defect held. A relaxation stops, often at its first step in the second functional, once it is predicted to gain under 4 meV more in the first or 8 meV in the second, and that gain is counted. One that runs out of steps may have up to 50 meV left. The size correction (after Kumagai and Oba) uses a static permittivity of 13 to 27 by axis. Of two sites it is on the one that is lowest at a charge of +1, by 1.62 eV in PBEsol. Its other charges were started only there, and on another site its levels may differ.", "Aligned by the mean electrostatic potential, HSE06's valence-band top lies 0.17 eV below r²SCAN+rVV10's, and its conduction-band bottom 0.18 eV above r²SCAN+rVV10's, whose gap is 1.17 eV with the supercell's settings. These values leave out spin–orbit coupling, which narrows the ground state's gap by 0.05 eV. Unless it is said below, a deep level stays put while those edges move, so its depth changes by that edge's shift.", "The level (+1/−1) takes more than one electron at once, but there the charge 0 lies 0.03 eV higher with its electron self-trapped (and its self-interaction taken out), so near that a negative U isn't shown.", "At a charge of +1, it has 2 Ga at 2.01 Å, where Te had 2 Ga at 2.64 Å and 1 Te at 3.03 Å, and lies 1.1 Å off the site. At a charge of −1, it has 2 Ga at 1.85 to 2.56 Å, where Te had 2 Ga at 2.64 Å and 1 Te at 3.03 Å, and lies 1.0 Å off the site, and one Ga atom has moved 0.8 Å towards the defect's site.", "The following capture's numbers are only for information, and aren't settled, since one of its two states is never stable. At a charge of 0 the defect can capture a hole from the valence-band top, which frees 1.05 eV. The atoms then move, by 4.7 amu^½ Å in mass-weighted distance, and give 0.52 eV to phonons, so the emission peaks at 0.53 eV. Of that relaxation, 0.06 eV is the correction for the cell's size, mostly for the ions' polarisation beyond it. The motion and its forces are only those within the cell. By the forces that set off that motion, the phonons' mean energy is 14 meV, and so the Huang–Rhys factor is 38. That makes the band 0.20 eV wide at half its height in the cold, and 0.39 eV at 300 K. The two states' parabolas cross 0.13 eV up, which is the classical barrier to capture without light. Any error in HSE06's gap passes into these energies. This capture is at the level (+1/0), 1.05 eV above the valence-band top and 0.47 eV below the conduction-band bottom. That isn't among the levels above, since the state at a charge of 0 misses being stable by 0.03 eV where it comes nearest. In that state the electron traps itself. It is shared by two Te that were already bonded, and hold 42% and 34% of its orbital. Their bond lengthens from 2.77 to 3.20 Å.", "With the Fermi level at the valence-band top, the formation energy is 1.81 eV at a charge of 0. By these runs that charge is never stable.", "The remaining notes are on the crystal's structure and ground state.", "Only estimates put some other structures of this formula higher, so one may still be lower. They rest on stored DFT results in our DFT code's r²SCAN, shifted by a fit to the scale of our DFT code's r²SCAN+rVV10. Only the shift depends on structures that a learned potential relaxed."]}, "run_times": {"this_property": ["Our DFT code, r²SCAN single point, 2 runs (7 atoms): 4 s (45 k-points) and 6 s (192 k-points) on 4 vCPUs (AMD EPYC).", "Our DFT code, r²SCAN single point with band energies, 3 runs (7 atoms): from 6 s (45 k-points, bands at 30 k-points) to 7 s (108 k-points, bands at 4 k-points) on 4 vCPUs (AMD EPYC), summing to 20 s.", "Our DFT code, HSE06 single point with band energies (7 atoms, 4×4×4 k-mesh, bands at 3 k-points): 37 s on 16 vCPUs (AMD EPYC).", "Our DFT code, r²SCAN DFPT Γ-point phonons, permittivity and Born charges with their ground state (7 atoms, 96 k-points, 7×7×7 k-mesh for the density and further k-points of its own for the field's response): 48 s on 16 vCPUs (AMD EPYC).", "pydefect, finite-size charge corrections, 12 runs: 2 to 4 s each on 4 vCPUs, summing to 26 s.", "Its runs, timed or not, include those on the perfect crystal, and any on an element, but not those behind its hull of competing phases."]}}